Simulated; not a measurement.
{"formula": "Mg6SnO8", "space_group": "Fm-3m", "property": "doping limits", "method": {"name": "r²SCAN supercells of the charged native defects, at one k-point, corrected for their size, and set against HSE06's band edges", "program": "VASP 6.6.1, with our DFT code for the band edges and the permittivity, and pydefect 0.10.1 for the correction", "known_error": "Where two crystals' limits differed by 0.75 eV or more, the one with the lower value had reached the higher measured carrier density in 26 of 26 p-type pairs, mostly against three oxides, and 36 of 47 n-type ones, and in wide gaps the limits can be too hopeful by 0.7 eV or more."}, "notes": ["The limits are from vacancies of Mg, Sn and O; interstitial Mg, Sn and O; the antisites O on Mg, O on Sn, Mg on O, Sn on O, Sn on Mg and Mg on Sn. Net charges are in brackets, with any spin. With its electrons paired, each is taken at its usual charges, or, if it has none, at growing charges of both signs, up to one that is too great for it, and beyond 4 only as far as its ions' full charges lead. Unpaired electrons are tried where one of those states has a level for them. A listed state needn't be the defect's stable one anywhere in the gap, and at a high charge may include carriers that the host traps beside it. The supercell has 90 atoms, and its images lie 10.5 Å apart. There, at one mean-value k-point, away from Γ, VASP relaxed 96 defect structures with PBEsol, and then, with r²SCAN, each defect's best at each charge that it held. A relaxation stops, often at its first step in the second functional, once it is predicted to gain under 4 meV more in the first or 8 meV in the second, and that gain is counted. One that runs out of steps may have up to 50 meV left. The size correction (after Kumagai and Oba) uses a static permittivity of 9.7.", "A limit is the Fermi level at which the first of these native defects costs nothing, and says nothing of whether a dopant dissolves or is shallow.", "The remaining notes are on the crystal's structure and ground state.", "The gap in r²SCAN is typically 20 to 30% too narrow, by our tests."], "caution": "Some of these results are doubtful; see the notes after them.", "structure": {"cell": {"a": 8.537}, "sites": [["Mg", "24d", 0, 0.25, 0.25], ["Sn", "4a", 0, 0, 0], ["O", "8c", 0.25, 0.25, 0.25], ["O", "24e", 0.2391, 0, 0]], "relaxed_in": "r²SCAN", "starting_structure": "a guess, made by putting other elements into a known structure and scaling its cell"}, "values": {"host_band_gap_eV": 5.57, "p_type_limit_above_valence_band_eV": 2.4, "n_type_limit_below_conduction_band_eV": 1.4, "growth_for_these_limits": "the best for each doping"}, "ground_state": {"method": "r²SCAN", "program": "our DFT code", "energy_above_hull_meV_per_atom": 64, "magnetic_order": "none"}, "notes_on_the_results": {"notes": ["The perfect crystal gains by a distortion that a defect or a carrier set off in another calculation, so it is probably unstable at 0 K, and these numbers are for the undistorted form.", "Aligned by the mean electrostatic potential, HSE06's valence-band top lies 0.78 eV below r²SCAN's, and its conduction-band bottom 0.13 eV above r²SCAN's, whose gap is 4.66 eV with the supercell's settings. These values leave out spin–orbit coupling, which hardly changes the ground state's gap. The chemical potentials are bounded by the crystal's competing phases, calculated in our DFT code with r²SCAN at 0 K, and by O₂ at 1000 K and 1 bar, with free energies from CODATA and the NIST-JANAF tables. Any lower form of its own formula is ignored. These energies put the crystal 64 meV per atom above its competing phases of other formulas, so it is taken as level with them, which narrows the chemical potentials' range or fixes them. No growth is in equilibrium with so unstable a crystal. Its own atoms' chemical potentials are on average 0.06 eV higher than those that are used, and one element's may be many times that, which could shift a limit either way.", "p-type limit: 2.40 eV, counted from the valence-band top into the gap. With the Fermi level there, interstitial Mg (2+) costs nothing. This is with chemical potentials, counted from the elements at 0 K, of −4.85 eV for Mg, −3.48 eV for Sn and −1.10 eV for O, in equilibrium with O₂ gas at 1000 K and 1 bar, solid MgO from the Materials Project and solid Mg₂SnO₄ from Alexandria.", "In that growth, with the Fermi level at the valence-band top, the formation energies, in the order in which the donors would pin it, are −4.81 eV for interstitial Mg (2+), −6.30 eV for Mg on O (4+), −2.96 eV for Sn on Mg (2+), −5.86 eV for Sn on O (4+), −5.61 eV for interstitial Sn (4+), −7.81 eV for Sn on O (6+), −5.95 eV for Mg on O (5+, spin 1/2), −5.87 eV for Sn on O (5+, spin 1/2), −3.17 eV for Mg on O (3+, spin 1/2), −2.57 eV for interstitial Sn (3+, spin 1/2), −1.57 eV for Sn on O (3+, spin 1/2), −0.84 eV for the O vacancy (2+), −0.18 eV for Mg on O (2+), 0.31 eV for interstitial Sn (2+), 1.16 eV for Sn on Mg (+, spin 1/2), 1.35 eV for the O vacancy (+, spin 1/2), 3.41 eV for Sn on O (2+), 4.87 eV for O on Mg (2+), 4.91 eV for O on Mg (+, spin 1/2), 5.96 eV for O on Sn (+, spin 1/2) and 8.53 eV for Sn on O (+, spin 1/2). Where a defect costs more at a greater charge, by these energies it never takes that charge with the Fermi level in the gap. Interstitial Mg (2+) has 6 O at 2.12 Å.", "n-type limit: 1.40 eV, counted from the conduction-band bottom into the gap. With the Fermi level there, Mg on Sn (2−) costs nothing. This is with chemical potentials, counted from the elements at 0 K, of −3.10 eV for Mg, 0.00 eV for Sn and −2.84 eV for O, in equilibrium with elemental Sn, solid MgO from the Materials Project and solid Mg₂SnO₄ from Alexandria. The limit depends on how stable solid Mg₂SnO₄ really is, for which only a predicted structure was used.", "In that growth, with the Fermi level at the conduction-band bottom, the formation energies, in the order in which the acceptors would pin it, are −2.80 eV for Mg on Sn (2−), −2.58 eV for the Mg vacancy (2−), −1.57 eV for the Sn vacancy (4−), −0.42 eV for O on Mg (4−), 0.40 eV for the Sn vacancy (3−, spin 1/2), 0.83 eV for O on Mg (3−, spin 1/2), 2.87 eV for O on Sn (4−), 0.90 eV for Mg on Sn (−, spin 1/2), 2.56 eV for interstitial O (2−), 2.65 eV for O on Mg (2−), 4.62 eV for O on Sn (3−, spin 1/2), 2.26 eV for the Mg vacancy (−, spin 1/2), 9.43 eV for Sn on O (4−), 8.51 eV for Sn on O (3−, spin 1/2), 12.18 eV for Mg on O (4−), 6.48 eV for O on Sn (2−, spin 1), 3.30 eV for interstitial O (−, spin 1/2), 7.24 eV for Sn on O (2−), 9.86 eV for Mg on O (2−), 5.66 eV for O on Mg (−, spin 1/2), 7.43 eV for Sn on O (−, spin 1/2), 9.49 eV for Mg on O (−, spin 1/2) and 10.03 eV for O on Sn (−, spin 1/2). Where a defect costs more at a greater charge, by these energies it never takes that charge with the Fermi level in the gap. For O on Sn (6−) there is only a rough estimate from PBEsol, by which it would pin the Fermi level later. Mg on Sn (2−) has 6 O at 2.04 Å, where Sn had 6 O at 2.04 Å.", "HSE06 often falls short in a gap this wide. DD-RSH-CAM, a hybrid whose exact exchange follows the crystal's screening in r²SCAN, puts the band edges 7.5 eV apart, by our DFT code and without spin–orbit coupling. In oxides that is often 0.5 eV or more too wide. With its edges in place of HSE06's, the same defects would give a p-type limit of 3.82 eV and an n-type limit of 1.92 eV. In our tests on four oxides and nitrides, published n-type limits lay within about 0.2 eV of DD-RSH-CAM's, and three p-type ones between the two hybrids'.", "O on Mg (4+), O on Mg (3+) and O on Sn (2+) are left out, since each doesn't hold that charge here, and takes electrons from the valence band or from distant atoms. Mg on O (3−) is left out, since it doesn't hold that charge here, and gives electrons to the conduction band or to distant atoms. Whether a defect holds a charge was tested only in PBEsol or r²SCAN, so a state that is left out might be held with the Fermi level between r²SCAN's band edge and HSE06's. A hole or an electron in a wide orbital that is made of a band's own states is taken to move with that band's edge from r²SCAN to HSE06. The formation energies above include that change, which is 0.78 eV for the Mg vacancy (−, spin 1/2)."]}, "run_times": {"this_property": ["Our DFT code, HSE06 single point with band energies (15 atoms, 3×3×3 k-mesh, bands at 1 k-point): 12 s on 16 vCPUs (AMD EPYC).", "Our DFT code, r²SCAN single point with band energies (15 atoms, 5×5×5 k-mesh, bands at 4 k-points): 4 s on 4 vCPUs (AMD EPYC).", "Our DFT code, r²SCAN DFPT Γ-point phonons, permittivity and Born charges with their ground state (15 atoms, 4×4×4 k-mesh, further k-points of its own for the field's response): 16 s on 16 vCPUs (AMD EPYC).", "pydefect, finite-size charge corrections, 142 runs: 2 to 3 s each on 4 vCPUs, summing to 5.3 min.", "Our DFT code, r²SCAN DFPT permittivity and Born charges with their ground state (15 atoms, 4×4×4 k-mesh, further k-points of its own for the field's response): 15 s on 4 vCPUs (AMD EPYC).", "Our DFT code, RPA@r²SCAN dielectric matrix at one q-point with its ground state (15 atoms, 4 k-points, 649 empty bands, 150 eV screening cutoff): 9 s on 16 vCPUs (AMD EPYC).", "Our DFT code, DD-RSH-CAM single point (15 atoms, 3×3×3 k-mesh): 14 s on 16 vCPUs (AMD EPYC).", "Our DFT code, DD-RSH-CAM's screened stand-in single point with band energies (15 atoms, 3×3×3 k-mesh, bands at 1 k-point): 16 s on 16 vCPUs (AMD EPYC).", "Its runs, timed or not, include those on the perfect crystal, and any on an element, but not those behind its hull of competing phases."]}}